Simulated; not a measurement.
{"formula": "MoFe6Al5", "space_group": "Immm", "property": "orbital make-up of the electronic states", "method": {"name": "r²SCAN, with Löwdin's projections of the states", "program": "our DFT code", "known_error": "In our tests on 61 crystals, our DFT code and VASP agreed within 0.05 eV on a centre and 1 point on a share nine times in ten, but another choice of orbitals often changes a share by 10 to 60% of itself, and typically moves a centre by 0.1 eV, or by 0.3 for an early metal's d and 0.7 for a metal's p."}, "notes": ["Our DFT code projects the states on free atoms' orbitals, made orthogonal by Löwdin's method, and our own script averages over energy, so counts and shares are approximate.", "A shell's centre is the mean energy of the middle 80% of its filled states, over all its element's atoms, and its marks are the means around their 10% and 90% points. Its count includes its share of the bonds, so a formally empty shell has one too.", "Energies are from the Fermi level, and states are counted down to −12 eV, or −17 for Mo 4d and Al 3p. A shell may have gaps between its marks, so its centre is a mean and needn't be a level. Weight in a distant band can pull a mark far out, and the centre too.", "Densities of states are of both spins, and are converged to about 5%, except beside narrow peaks and in dips. Those at the Fermi level are averaged over about 0.1 eV, so beside a steep edge they take in its tail.", "The rest of the states lies in shells that aren't named, such as most elements' outer s, or in no orbital, as between the atoms. Most metals' empty p shells aren't projected on, so their neighbours' counts and shares take in part of that weight.", "The remaining notes are on the crystal's structure and ground state.", "r²SCAN puts the magnetic metals Cr, Fe and Co too low in energy beside many of their compounds, so one that has been made can seem unstable, most of all where that element is among its competing phases.", "r²SCAN can give a metal moments that are too large, or that the real one lacks, and can choose the wrong order."], "caution": "The crystal's structure or ground state is in some doubt; see the notes after the results.", "values": {"filled_shells": {"Mo 4d": {"electrons_per_atom": 5.4, "centre_eV": -2.92, "lower_mark_eV": -5.2, "upper_mark_eV": -1.0}, "Fe 3d": {"electrons_per_atom": 6.9, "centre_eV": -2.41, "lower_mark_eV": -4.3, "upper_mark_eV": -0.6}, "Al 3p": {"electrons_per_atom": 2.4, "centre_eV": -3.97, "lower_mark_eV": -7.6, "upper_mark_eV": -1.1}}, "states_at_the_fermi_level_per_eV_per_atom": 0.56, "mean_states_per_eV_per_atom_in_ranges_from_the_fermi_level": {"−1.5 to 0 eV": 0.83, "−0.3 to 0 eV": 0.61, "0 to 0.3 eV": 0.57, "0 to 1.5 eV": 0.64}, "shares_at_the_fermi_level_percent": {"Fe 3d": 74, "Al 3p": 11, "Mo 4d": 6, "the rest": 9}, "states_at_the_fermi_level_per_eV_per_atom_of_its_element": {"Mo 4d": 0.4, "Fe 3d": 0.83, "Al 3p": 0.15}}, "structure": {"cell": {"a": 4.27, "b": 5.579, "c": 12.772}, "sites": [["Mo", "2a", 0, 0, 0], ["Fe", "4h", 0, 0.2392, 0.5], ["Fe", "8l", 0, 0.2586, 0.1655], ["Al", "2d", 0.5, 0, 0.5], ["Al", "4i", 0, 0, 0.3277], ["Al", "4j", 0.5, 0, 0.1644]], "relaxed_in": "r²SCAN", "starting_structure": "a calculated one from the Alexandria database"}, "ground_state": {"method": "r²SCAN", "program": "our DFT code", "energy_above_hull_meV_per_atom": 116, "magnetic_order": "antiferromagnetic"}, "notes_on_the_results": {"notes": ["Within 1.5 eV of the Fermi level the density of states, per eV and atom and averaged over about 0.1 eV, is highest (1.23) at the lower end of that range. Within 1.5 eV of the Fermi level it is lowest (0.50) at +1.25 eV.", "The remaining notes are on the crystal's structure and ground state.", "Another structure of this formula, one from Alexandria in space group C2/m, lies 8 meV per atom below the crystal.", "In its magnetic order, a distortion strains the crystal by up to 2.1% and shifts atoms by up to 0.02 Å, which is averaged out in the structure that is given."]}, "run_times": {"this_property": ["Our DFT code, r²SCAN single point with density of states (24 atoms, 245 k-points, 1,352-point k-mesh for the density of states, spin-polarised): 6.5 min on 16 vCPUs (AMD EPYC)."]}}